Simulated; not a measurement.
{"formula": "La2BiO5", "space_group": "C2", "property": "dielectric response", "method": {"name": "r²SCAN perturbation theory, at 0 K", "program": "dft", "known_error": "In our tests of r²SCAN on salts of Pb or Bi, without spin–orbit coupling, the static permittivity was typically 17% from the measured one and up to 68% (12 crystals), and no electronic permittivity under 10 was compared with a measurement."}, "notes": ["r²SCAN can greatly overstate the polar distortion of a salt of Pb or Bi, and the frequencies and the static permittivity may then be well off.", "The indices and the reflectance, at normal incidence, hold well below the gap and above the vibrations, and the polarisability is by Clausius and Mossotti's relation. A single permittivity is a mean over directions, and the single index and the reflectance follow from the mean electronic permittivity. The principal indices are listed lowest first, and the birefringence is their spread.", "Tensors have x along a and y in the plane of a and b, and a Born tensor is that of the atom at its site's listed position, with a row for each direction of the field. An element's sites are numbered in the structure's order.", "The listed frequencies are harmonic, at Γ and transverse, with each degenerate set given once. Stability away from Γ wasn't calculated.", "The static permittivity is for a cell that keeps its shape, so it leaves out any part from a piezoelectric strain.", "The remaining notes are on the crystal's structure and ground state.", "The gap in r²SCAN is typically 20 to 30% too narrow, by our tests."], "caution": "Some of these results are doubtful; see the notes after them.", "structure": {"cell": {"a": 5.684, "b": 17.007, "c": 5.613, "beta": 93.78}, "sites": [["La", "2a", 0, 0, 0], ["La", "2a", 0, 0.3247, 0], ["La", "2a", 0, 0.6618, 0], ["La", "2b", 0, 0.1633, 0.5], ["Bi", "2b", 0, 0.5115, 0.5], ["Bi", "2b", 0, 0.8074, 0.5], ["O", "4c", 0.1604, 0.4259, 0.7336], ["O", "4c", 0.2351, 0.7451, 0.2615], ["O", "4c", 0.2383, 0.585, 0.7373], ["O", "4c", 0.248, 0.5518, 0.2616], ["O", "4c", 0.2495, 0.2531, 0.2448]], "relaxed_in": "r²SCAN", "starting_structure": "a calculated one from the Materials Project"}, "values": {"static_permittivity": 20.8, "electronic_permittivity": 4.77, "ionic_permittivity": 16.0, "refractive_index": 2.18, "principal_refractive_indices": [2.153, 2.188, 2.21], "birefringence": 0.057, "reflectance_below_the_gap": 0.138, "electronic_polarisability_Å3_per_formula_unit": 18.0, "static_permittivity_tensor": [[24.5, 0, 4.0], [0, 13.4, 0], [4.0, 0, 24.5]], "electronic_permittivity_tensor": [[4.81, 0, 0.04], [0, 4.63, 0], [0.04, 0, 4.86]], "born_charges_e": [{"site": "La1", "mean": 4.36, "tensor": [[5.39, 0, -0.06], [0, 2.62, 0], [0.03, 0, 5.07]]}, {"site": "La2", "mean": 4.34, "tensor": [[3.93, 0, 0.3], [0, 4.11, 0], [-0.03, 0, 4.98]]}, {"site": "La3", "mean": 4.11, "tensor": [[3.14, 0, -0.23], [0, 4.49, 0], [-0.19, 0, 4.7]]}, {"site": "La4", "mean": 4.14, "tensor": [[4.8, 0, -0.03], [0, 4.52, 0], [-0.08, 0, 3.1]]}, {"site": "Bi1", "mean": 4.71, "tensor": [[4.67, 0, 0.37], [0, 4.42, 0], [0.33, 0, 5.04]]}, {"site": "Bi2", "mean": 3.48, "tensor": [[4.55, 0, -0.16], [0, 2.13, 0], [-0.1, 0, 3.75]]}, {"site": "O1", "mean": -2.3, "tensor": [[-1.95, 0.02, -0.29], [0.13, -2.65, 0.69], [-0.18, 0.49, -2.28]]}, {"site": "O2", "mean": -2.65, "tensor": [[-2.84, 0.43, 0.16], [0.13, -2.36, -0.16], [0.17, -0.44, -2.76]]}, {"site": "O3", "mean": -2.53, "tensor": [[-2.69, -0.06, -0.13], [-0.23, -2.25, -0.27], [-0.1, -0.03, -2.65]]}, {"site": "O4", "mean": -2.48, "tensor": [[-2.88, 0.01, 1.01], [-0.02, -1.87, 0], [0.98, -0.09, -2.68]]}, {"site": "O5", "mean": -2.61, "tensor": [[-2.87, -0.03, -0.84], [0.25, -2.01, 0.21], [-0.85, -0.1, -2.94]]}], "infrared_active_frequencies_cm-1": [56, 75, 94, 100, 102, 105, 109, 117, 121, 124, 127, 137, 143, 167, 180, 184, 189, 202, 216, 223, 234, 234, 239, 260, 265, 270, 282, 292, 305, 326, 344, 353, 360, 372, 374, 417, 430, 457, 482, 505, 508, 521, 530, 573, 588], "permittivity_that_each_adds": [0.03, 0.27, 2.23, 0.08, 0.01, 0.3, 0.0, 0.02, 0.0, 0.14, 0.46, 1.14, 2.44, 0.76, 0.06, 0.08, 0.0, 0.06, 0.48, 0.0, 0.0, 0.19, 1.77, 0.72, 0.24, 0.11, 0.14, 0.77, 0.03, 0.41, 1.21, 0.74, 0.15, 0.01, 0.53, 0.08, 0.0, 0.09, 0.1, 0.01, 0.17, 0.0, 0.0, 0.0, 0.0], "other_optical_frequencies_cm-1": [], "highest_polar_longitudinal_frequency_cm-1": 591}, "ground_state": {"method": "r²SCAN", "program": "dft", "energy_above_hull_meV_per_atom": 109, "magnetic_order": "none"}, "notes_on_the_results": {"notes": ["The k-mesh may be coarse for the vibrations. It wasn't refined further, since a small error in their forces would change the static permittivity by under 4%.", "Of the 16.0 that the ions add to the mean permittivity, 2.44 comes from the vibration at 143 cm⁻¹ (kinetic energy 48% La and 45% O), 2.23 from that at 94 cm⁻¹ (62% La, 23% O and 15% Bi) and 1.77 from that at 239 cm⁻¹ (77% O and 13% La). The lowest vibration that adds 0.1 or more is at 75 cm⁻¹ (62% Bi and 28% La), and adds 0.27. The polar vibrations' mean frequency, weighted by what each adds and taken over inverse squares, is 153 cm⁻¹.", "The lowest optical vibration's kinetic energy is 52% Bi, 35% La and 13% O, and the highest one's 99% O.", "With so narrow a gap the electronic permittivity can be far off.", "The remaining notes are on the crystal's structure and ground state.", "The crystal's relaxation began in space group P1 with 16 atoms in the primitive cell, and ended within 0.03 Å of the higher symmetry of space group C2."]}, "run_times": {"this_property": ["r²SCAN DFPT Γ-point phonons, permittivity and Born charges with their ground state (16 atoms, 60 k-points, further k-points of its own for the field's response): 3.0 min on 16 vCPUs (Intel Xeon)."]}}